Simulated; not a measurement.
{"material": "amorphous Ni₅₀B₂₅W₁₇Ta₈", "nominal_atomic_percent": {"B": 25.0, "Ni": 50.0, "Ta": 8.0, "W": 17.0}, "how_its_cells_were_made": "The learned potential PET-MAD-S 1.6 cooled 6 melts of about 100 atoms (starting temperature 4200 to 4500 K) at 120 K/ps, with its pressure corrected to DFT's, to 45% of their starting temperature, and then to 300 K in a few ps. VASP, in r²SCAN at one k-point, without spin, then relaxed each glass's atoms and volume at 0 K. So fast a quench leaves more disorder than a real glass has, and the composition may really crystallise or unmix.", "cell": "Number 3 of 6. One cell's values scatter about the glass's.", "atoms_in_the_cell": {"B": 24, "Ni": 49, "Ta": 8, "W": 17}, "structure": {"method": "A learned potential's quench, relaxed in r²SCAN by VASP.", "cubic_cell_side_angstrom": 10.222, "positions_angstrom": {"B": [[0.17, 8.4, 4.95], [4.43, 2.25, 9.2], [2.38, 5.53, 3.83], [8.08, 2.76, 2.89], [4.57, 3.36, 2.33], [4.62, 7.69, 8.04], [5.68, 5.57, 3.0], [8.71, 8.72, 9.88], [7.33, 3.08, 6.94], [1.94, 9.96, 1.57], [2.7, 10.22, 7.83], [5.71, 0.19, 4.78], [7.08, 5.18, 9.25], [0.63, 5.95, 9.73], [3.74, 7.33, 1.43], [1.12, 7.67, 9.9], [10.16, 1.42, 9.89], [9.84, 1.43, 6.36], [4.49, 9.46, 3.85], [10.07, 4.81, 6.12], [2.73, 1.7, 5.1], [9.87, 3.01, 2.93], [10.17, 8.56, 6.73], [8.05, 1.45, 6.57]], "Ni": [[6.54, 6.54, 7.75], [6.28, 3.76, 3.62], [5.53, 8.3, 0.75], [9.68, 7.11, 0.94], [9.07, 10.15, 5.07], [0.97, 3.21, 9.71], [6.91, 9.01, 3.98], [0.59, 1.72, 4.28], [3.55, 1.78, 7.33], [5.92, 2.02, 5.92], [0.66, 6.67, 3.44], [2.62, 0.45, 3.55], [4.7, 9.84, 7.79], [5.8, 10.16, 2.32], [9.14, 4.91, 9.88], [8.37, 4.95, 7.37], [4.3, 5.93, 6.97], [6.91, 6.83, 2.04], [1.05, 1.2, 8.14], [3.21, 3.62, 0.74], [0.54, 4.4, 4.24], [6.51, 4.72, 5.86], [2.51, 6.16, 0.31], [4.71, 1.76, 3.81], [3.84, 1.47, 1.62], [1.66, 7.99, 1.64], [3.92, 0.12, 5.59], [9.15, 2.85, 1.01], [4.38, 5.81, 4.57], [2.26, 5.26, 5.87], [7.48, 6.85, 10.1], [5.91, 4.61, 1.25], [6.77, 6.52, 4.35], [7.13, 1.29, 4.0], [0.22, 9.71, 0.32], [6.87, 10.0, 6.37], [8.86, 5.72, 4.89], [0.51, 4.86, 7.93], [3.01, 8.41, 6.79], [0.61, 9.47, 3.27], [4.97, 7.59, 3.1], [7.8, 8.91, 1.41], [1.14, 8.99, 8.3], [3.76, 5.46, 2.29], [5.2, 0.44, 10.17], [3.68, 9.22, 2.02], [0.52, 6.77, 6.1], [7.25, 3.35, 9.87], [2.82, 1.2, 9.68]], "Ta": [[4.14, 3.61, 5.61], [4.85, 6.14, 9.74], [3.29, 8.76, 9.74], [5.31, 8.03, 5.77], [0.96, 4.75, 1.6], [8.67, 3.14, 5.1], [1.33, 2.98, 6.43], [8.44, 4.98, 2.45]], "W": [[3.02, 4.09, 8.55], [7.99, 0.73, 0.02], [9.08, 10.06, 7.93], [6.39, 2.15, 1.59], [9.4, 7.15, 8.42], [8.96, 0.72, 2.53], [9.14, 2.68, 8.27], [6.7, 8.8, 8.78], [8.85, 7.85, 3.35], [6.45, 1.42, 8.29], [1.2, 1.76, 1.62], [1.34, 10.12, 5.86], [8.2, 7.84, 6.09], [2.58, 3.19, 3.4], [5.56, 3.91, 8.05], [2.2, 6.62, 8.12], [2.69, 7.91, 4.26]]}}, "density": {"method": "The volume that VASP's r²SCAN gave after the learned potential's quench.", "known_error": "Against 31 measured amorphous metals it was 3% high on average, and its root-mean-square error in a change was 9%.", "g_per_cm3": 12.0}, "resistivity": {"method": "Calculated by the Kubo–Greenwood formula, in r²SCAN without spin, by our plane-wave PAW DFT code, at 500 eV on a shifted 3×3×3 mesh. The formula's delta function is broadened to a half-width of 0.1 eV at 1/e of its height. The conductivity is averaged over the axes. The structure is VASP's relaxed one, with no thermal motion, so the temperature enters only by the Fermi function. Spin–orbit coupling, localisation beyond the cell, and a real sample's impurities, voids and surfaces are left out.", "known_error": "It narrowly missed our bar on 93 measured amorphous metals with under 40% of Mn, Fe and Co. It was about 10% low on average, and the root-mean-square error of the logarithm was 26% (32% among films), against 53% for one constant. By a split made afterwards, the 71 that are based on transition metals give 21% against 28%, with 83% of clearly different pairs in the right order, where our bar is 85%. All ten that measure over 300 µΩ cm came out at 0.4 to 0.7 of that. Only one of the 93 held nitrogen, and none was a boride or phosphide of an early transition metal.", "at_300_k_microohm_cm": 166.0, "at_other_broadenings_microohm_cm": {"0.05 eV": 177.0, "0.2 eV": 160.0, "0.4 eV": 157.0}, "notes_on_the_results": {"cautions": ["Among the checked alloys that were calculated at 100 to 200 µΩ cm, one constant did as well as this method (22%), so a small difference from another such alloy may not be real."]}}, "density_of_states": {"method": "Our sums over the same levels, in r²SCAN without spin, by our plane-wave PAW DFT code, each broadened by exp(−x²/s²) with s = 0.15 eV, and counting both spins.", "known_error": "It wasn't checked against measurements. A measured Sommerfeld coefficient is larger than the bare one, by the electrons' coupling to vibrations and spins.", "at_the_fermi_level_per_ev_and_atom": 0.64}, "run_times": ["r²SCAN ground state and Kubo–Greenwood sums in our DFT code (98 atoms): 150 s on 16 vCPUs (AMD EPYC)."]}